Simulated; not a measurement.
{"film": "amorphous In–Ga–Zn oxide (In:Ga:Zn = 1:3:2)", "defect": "two H in an oxygen vacancy", "method": "Plane-wave PAW DFT in VASP 6.6.1, with the potentials In_d, Ga_d_GW, Zn, O and H, at 450 eV, in a periodic amorphous cell of about 72 metal atoms, made self-consistent at the one k-point (¼, ¼, ¼). Each run begins with a rough one in PBEsol, which in a charged cell gives a BRMIX warning, as it starts from neutral atoms. Every run is a single point at a structure that r²SCAN relaxed in our DFT code, in a cell that a learned potential had quenched. A defect's structure is a minimum from a search about one site. It needn't be the lowest there, nor its charge the stable one. The cell has one defect for about 100 O, and a uniform background cancels any charge. Its O are matched to the perfect film's by the least movement, which also names any vacant site, and a distance from the defect is from the nearest of that site and its H. r²SCAN and LAK are meta-GGAs, and HSE06 is a screened hybrid. A quadrupole coupling, as NMR sees it, is C_Q = eQV_zz/h, where V_zz is the largest principal value in size of the electric field gradient at the nucleus, with the atoms at rest and no spin. η is that tensor's asymmetry, from 0 to 1, and near 1 the sign of C_Q means little. Q is 2.85783 for ²H, −25.58 for ¹⁷O, 772 for ¹¹⁵In, 107 for ⁷¹Ga and 122 for ⁶⁷Zn, in mb (Pyykkö, Mol. Phys. 116, 1328, 2018), the last good to 8%. The cores are frozen, so their polarisation is left out. The atoms described are any H, any hydroxyl's O, the nearest metal to any H on metal and, where electrons are trapped, the nearby metal or pair of metals whose spheres gain most s electrons in r²SCAN. Beside an H, those must also match the metals that hold the electrons in our DFT code. If that leaves no O or no metal, the most changed one is added, which is that within 4 Å whose 1s level the defect moves most, up or down. In, Ga and Zn count as bonded to O within 2.65, 2.35 and 2.5 Å, and to H within 2.45, 2.2 and 2.25, and H to O within 1.3.", "film's_making": "The film is modelled by 8 cubic, periodic and stoichiometric cells of 168 atoms, with no surface and no hydrogen of their own. A learned potential cooled each from a melt, at 10 K/ps from 1,900 to 700 K, at no pressure. r²SCAN relaxed the cells to zero pressure, though a cube keeps a shear stress of about 1 GPa, and aged them: it put a vacancy (neutral, and +2) or a proton at each O, or a hydride beside each metal atom, relaxed, undid that and relaxed again, and kept any form that was over 0.04 eV lower with no O–O or metal–metal bond. A wider search can still find lower ones. A sputtered or ALD film isn't made so, and its structure may differ.", "known_errors": "Against PySCF's r²SCAN with all electrons in 11 small molecules, the gradients at In, Ga and Zn were on average 10 to 12% too small with the usual potentials, and 2 to 4% with semicore ones, which free the next s and p shells. With either they were about 4% too small at O, and 3% too large at H. In four cells of amorphous InGaZnO₄, semicore potentials raised In's by 10%, Ga's by 9% and Zn's by 4%. No value here is corrected for that. In five defects' cells with the usual potentials, a cutoff of 600 eV or four k-points moved an element's in r²SCAN by under 1% on average. No larger cell was tried, and no second code has repeated a film.", "lab_check": "Against seven measured couplings of Zn, Ga and O in crystalline oxides and hydroxides, r²SCAN's median miss was 20%, which misses our bar of 15%, LAK's 20% and HSE06's 18%. r²SCAN's were 20 to 26% too small at three Ga, 43% at the one Zn, and up to 17% too large at three O. With semicore potentials, which we tried afterwards, its median miss was 18%. We found none at In or H, or in a film.", "series": "Quadrupole couplings: pairs of H in oxygen vacancies in amorphous In–Ga–Zn oxide (In:Ga:Zn = 1:3:2)", "cell": {"name": "cell 4, site 145", "atoms_with_no_defect": "In12 Ga36 Zn24 O96", "side_Å": 12.92, "film's_density_g/cm³": 5.48}, "charge": "0", "hydrogen_is": "two H on metals", "metals_about_the_vacant_site_in_the_perfect_film": "In2Ga", "atoms_within_4_Å_of_the_defect_or_described_below,_by_their_numbers_in_this_cell,_xyz_in_Å": "the vacant site: -0.45 -0.66 0.61; H 167: 0.00 0.00 0.00; H 168: -0.48 -1.48 1.55; In 1: -1.06 1.20 -0.57; Ga 46: 0.50 -0.12 2.09; In 4: 0.30 -2.17 -0.08; O 108: 1.99 -0.79 1.01; O 123: -1.59 -1.97 -1.01; O 122: -0.85 1.26 2.01; Ga 38: 2.29 0.06 -0.77; O 112: 1.52 1.74 -0.90; O 158: 0.75 -1.04 3.69; O 95: 1.40 -1.30 -1.63; O 148: -1.29 0.39 -2.52; O 113: -3.36 -1.77 1.71; Ga 24: -2.84 -2.65 0.17; O 77: -1.99 -4.03 1.08; O 125: -3.03 0.83 0.25; O 153: 1.09 -3.91 0.63; Ga 12: -0.13 -2.49 4.43; O 98: -1.93 -2.41 4.18; Ga 16: -2.69 1.21 2.02; Zn 65: -2.76 -3.48 2.74; O 116: 1.64 1.57 2.39; Zn 62: 2.02 2.79 0.71; O 102: -1.40 3.14 -0.93; Ga 44: -1.91 -1.37 -2.72; Zn 54: -0.57 -5.15 0.52; O 111: 0.31 -4.23 4.11; Ga 25: 3.36 -1.71 2.01; Zn 66: 1.59 -4.64 2.55; O 128: -3.25 0.48 3.58", "nuclei": [{"nucleus": "²H of atom 167", "is": "an H on metal", "neighbours_(and_how_many_O_each_metal_has)": "In at 1.69 Å (4 O), Ga at 2.15 Å (4 O), In at 2.20 Å (4 O); nearest O at 2.37 and 2.48 Å; H at 2.20 Å", "C_Q_MHz": {"r²SCAN": 0.076, "LAK": 0.079, "HSE06": 0.076}, "η": {"r²SCAN": 0.13, "LAK": 0.13, "HSE06": 0.14}}, {"nucleus": "²H of atom 168", "is": "an H on metal", "neighbours_(and_how_many_O_each_metal_has)": "Ga at 1.76 Å (4 O), In at 1.94 Å (4 O); nearest O at 2.50 and 2.62 Å; H at 2.20 Å", "C_Q_MHz": {"r²SCAN": 0.039, "LAK": 0.041, "HSE06": 0.041}, "η": {"r²SCAN": 0.75, "LAK": 0.74, "HSE06": 0.74}}, {"nucleus": "¹⁷O of atom 108", "is": "the most changed O within 4 Å", "neighbours_(and_how_many_O_each_metal_has)": "Ga at 1.93 Å (4 O), Ga at 1.96 Å (4 O), Ga at 1.99 Å (4 O), In at 2.44 Å (4 O)", "from_the_defect_Å": 2.37, "in_the_perfect_film": "Ga at 1.88 Å (4 O), Ga at 1.91 Å (4 O), Ga at 1.96 Å (5 O)", "moved_from_there_Å": 0.17, "in_the_perfect_film_in_r²SCAN": {"C_Q_MHz": 4.59, "η": 0.62}, "C_Q_MHz": {"r²SCAN": 3.76, "LAK": 3.6, "HSE06": 3.84}, "η": {"r²SCAN": 0.42, "LAK": 0.41, "HSE06": 0.41}}, {"nucleus": "¹¹⁵In of atom 1", "is": "the nearest metal to an H on metal", "neighbours": "O at 2.01, 2.12, 2.17 and 2.59 Å; H at 1.69 Å; nearest metal Ga at 3.07 Å", "from_the_defect_Å": 1.7, "in_the_perfect_film": "O at 2.06, 2.09, 2.13, 2.19, 2.39 and 2.43 Å; nearest metal Ga at 2.99 Å", "moved_from_there_Å": 0.19, "in_the_perfect_film_in_r²SCAN": {"C_Q_MHz": -271, "η": 0.48}, "C_Q_MHz": {"r²SCAN": -476, "LAK": -469, "HSE06": -498}, "η": {"r²SCAN": 0.21, "LAK": 0.21, "HSE06": 0.2}}, {"nucleus": "⁷¹Ga of atom 46", "is": "the nearest metal to an H on metal", "neighbours": "O at 1.86, 1.93, 1.96 and 2.06 Å; H at 1.76 and 2.15 Å; nearest metal Zn at 2.86 Å", "from_the_defect_Å": 1.76, "in_the_perfect_film": "O at 1.85, 1.85, 1.96, 1.99 and 2.07 Å; nearest metal Zn at 2.88 Å", "moved_from_there_Å": 0.18, "in_the_perfect_film_in_r²SCAN": {"C_Q_MHz": -15.7, "η": 0.17}, "C_Q_MHz": {"r²SCAN": -8.0, "LAK": -8.1, "HSE06": -8.5}, "η": {"r²SCAN": 0.53, "LAK": 0.5, "HSE06": 0.46}}], "other_atoms_within_4_Å": {"columns": "the atom (and its neighbours), its distance from the defect in Å, C_Q in MHz in the perfect film in r²SCAN, the same here in r²SCAN, LAK and HSE06, and η here in r²SCAN", "rows": ["In 4 (4 O and 2 H, was 5 O) 1.83 -214 258 254 270 0.67", "O 123 (InGa2) 2.38 5.91 5.72 5.32 5.94 0.49", "O 122 (InGa2Zn) 2.41 -3.00 -4.02 -3.83 -4.20 0.96", "Ga 38 (4 O) 2.42 -15.0 25.9 25.9 26.9 0.33", "O 112 (Ga2Zn, was InGa2Zn) 2.48 -1.82 4.25 4.01 4.37 0.56", "O 158 (Ga2Zn) 2.50 5.68 5.50 5.12 5.69 0.67", "O 95 (InGaZn) 2.51 4.35 4.67 4.34 4.89 0.67", "O 148 (InGa2) 2.85 5.28 4.82 4.52 5.02 0.31", "O 113 (Ga2Zn) 2.91 -4.42 -4.14 -3.92 -4.28 0.53", "Ga 24 (4 O) 2.98 19.9 14.4 14.4 14.7 0.87", "O 77 (GaZn2) 3.00 4.42 4.60 4.25 4.77 0.23", "O 125 (InGa2) 3.00 5.61 5.58 5.26 5.79 0.47", "O 153 (InZn3) 3.03 -3.15 -2.80 -2.58 -3.03 0.25", "Ga 12 (4 O) 3.06 13.5 12.7 12.6 13.2 0.71", "O 98 (Ga2Zn) 3.14 4.69 4.79 4.49 4.95 0.41", "Ga 16 (4 O) 3.24 19.4 23.0 22.9 23.7 0.45", "Zn 65 (4 O) 3.26 21.9 23.8 24.4 24.1 0.72", "O 116 (Ga2Zn2) 3.30 -2.10 -2.21 -2.06 -2.35 0.50", "Zn 62 (4 O) 3.52 14.8 15.7 15.9 16.0 0.84", "O 102 (In2Zn) 3.56 6.19 6.18 5.78 6.41 0.40", "Ga 44 (4 O) 3.60 13.8 -15.7 -15.7 -16.4 0.86", "Zn 54 (4 O) 3.82 22.6 21.9 22.3 22.3 0.46", "O 111 (Ga2Zn) 3.84 5.35 5.36 4.98 5.60 0.49", "Ga 25 (4 O) 3.87 19.3 -19.1 -19.0 -19.9 1.00", "Zn 66 (5 O) 3.90 -15.3 -13.5 -14.0 -13.7 0.29", "O 128 (InGa2) 3.95 5.37 5.22 4.94 5.39 0.66"]}, "run_times": ["r²SCAN ground state, with core levels and field gradients, in VASP, 2 runs (168 to 169 atoms): 795 to 820 s each on 16 vCPUs (Intel Xeon).", "LAK ground state, with core levels and field gradients, in VASP (169 atoms): 772 s on 16 vCPUs (AMD EPYC).", "HSE06 ground state, with core levels and field gradients, in VASP (169 atoms): 3,148 s on 16 vCPUs (Intel Xeon)."]}